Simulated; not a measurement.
{"formula": "Ba3La2Cr2Ti3O15", "space_group": "Cmmm", "property": "phonon spectrum", "method": {"name": "harmonic phonons by finite displacements in r²SCAN+U", "program": "Our DFT code for the forces and phonopy 4.13 for the interpolation, with our own scripts for the force constants and sums", "known_error": "In our tests of r²SCAN, 11 of 136 crystals with a measured structure had an imaginary mode, and in 7 crystals whose lowest mode was at 20i to 73i cm⁻¹, VASP's lay within 9 cm⁻¹ of it."}, "notes": ["The force constants are from frozen waves at 6 distinct wavevectors, on a superlattice that is at least 7 Å across.", "The LO–TO splitting is from Born charges and ε∞ found by perturbation theory in our DFT code with PBEsol+U, on the crystal as relaxed in PBEsol+U, with a U of 2.8 eV on Cr, so the longitudinal modes and the highest frequency are less sure than the rest.", "The zone's boundary is listed only where a wave doubles the cell.", "The dispersion's lines are in the reciprocal axes of the conventional cell, and run from Γ up to the wave that doubles the primitive cell. A point with * is interpolated, which is least sure for the lowest branches, and can make a real mode imaginary. At ζ = 0 the longitudinal modes have their shift for that direction. On a superlattice under 10 Å across, a low mode with * can be off by half or more, as one was in our test of HfVGe.", "A negative frequency is an imaginary one.", "Wavevectors q are in the reciprocal axes of the conventional cell. After ≡ comes the shortest equivalent one.", "The remaining notes are on the crystal's structure and ground state.", "In our tests on oxides, the gap in r²SCAN with a U missed measured ones by 0.5 eV on average, and was about as often too wide as too narrow.", "r²SCAN+U can choose the wrong magnetic order, or give one to a crystal that really has none."], "caution": "Some of these results are doubtful; see the notes after them.", "values": {"has_imaginary_modes": true, "most_imaginary_frequency_cm-1": -146, "most_imaginary_at": "q = (1, 0, 1/2) ≡ (0, 1, 1/2)", "highest_frequency_cm-1": 780, "optical_frequencies_at_gamma_cm-1": [-65, -50, 46, 58, 63, 74, 85, 86, 88, 99, 108, 113, 114, 118, 131, 140, 142, 146, 150, 156, 178, 180, 188, 204, 209, 216, 218, 241, 250, 263, 266, 266, 281, 282, 283, 284, 287, 289, 289, 291, 294, 320, 323, 336, 339, 339, 347, 353, 361, 405, 412, 414, 437, 439, 458, 472, 477, 479, 484, 493, 493, 497, 511, 543, 552, 553, 555, 621, 705, 715, 738, 756], "frequencies_at_zone_boundary_cm-1": {"q = (0, 0, 1/2)": [-146, -87, 31, 44, 64, 80, 88, 106, 110, 112, 116, 122, 122, 123, 130, 133, 135, 138, 144, 150, 161, 176, 183, 199, 212, 216, 218, 221, 224, 227, 234, 280, 284, 291, 293, 295, 312, 323, 348, 357, 361, 361, 363, 374, 378, 380, 381, 387, 389, 390, 399, 417, 419, 420, 422, 431, 434, 436, 442, 447, 462, 488, 507, 530, 537, 542, 542, 548, 593, 617, 690, 736, 745, 775, 779], "q = (1, 0, 1/2) ≡ (0, 1, 1/2)": [-146, -93, 14, 44, 80, 82, 88, 88, 106, 112, 114, 122, 123, 128, 130, 134, 134, 138, 146, 148, 166, 188, 192, 192, 198, 209, 218, 218, 225, 250, 259, 267, 270, 277, 296, 311, 327, 334, 338, 345, 349, 353, 363, 367, 370, 384, 387, 394, 395, 396, 408, 412, 416, 418, 420, 424, 431, 435, 447, 462, 465, 472, 512, 530, 537, 541, 543, 547, 593, 617, 694, 722, 758, 770, 780], "q = (1/2, 1/2, 1/2)": [-68, -67, 69, 69, 82, 96, 104, 105, 107, 112, 112, 114, 115, 116, 119, 120, 120, 138, 167, 170, 171, 177, 192, 197, 206, 233, 250, 250, 258, 263, 273, 280, 283, 284, 295, 300, 303, 308, 315, 339, 348, 359, 365, 368, 373, 388, 389, 401, 402, 403, 411, 420, 432, 433, 436, 438, 440, 443, 453, 468, 476, 479, 492, 495, 527, 527, 547, 547, 601, 601, 740, 742, 744, 762, 765], "q = (1, 0, 0) ≡ (0, 1, 0)": [-65, -54, 41, 43, 45, 48, 60, 73, 74, 81, 83, 83, 105, 111, 111, 112, 125, 132, 138, 139, 139, 155, 175, 176, 180, 204, 216, 222, 229, 230, 233, 241, 258, 264, 264, 279, 284, 286, 288, 289, 294, 296, 305, 307, 314, 322, 328, 347, 357, 370, 373, 376, 394, 436, 439, 441, 457, 458, 472, 473, 478, 484, 493, 495, 499, 543, 552, 553, 555, 621, 685, 704, 725, 736, 756], "q = (1/2, 1/2, 0)": [-52, 56, 56, 63, 72, 80, 99, 105, 106, 106, 108, 111, 125, 129, 143, 148, 149, 160, 162, 174, 175, 176, 178, 189, 191, 207, 208, 212, 218, 222, 227, 249, 255, 264, 265, 270, 271, 279, 280, 292, 295, 305, 322, 324, 326, 332, 333, 336, 348, 349, 357, 360, 363, 376, 379, 457, 458, 479, 484, 484, 486, 490, 503, 508, 525, 531, 549, 549, 562, 563, 676, 707, 719, 730, 731]}, "dispersion_cm-1": {"(ζ, 0, 0)": {"ζ = 0": [-65, -41, 0, 0, 0, 50, 58, 63, 74, 85, 86, 88, 102, 108, 113, 114, 118, 137, 140, 146, 150, 156, 178, 180, 188, 204, 209, 216, 218, 241, 248, 263, 266, 266, 281, 282, 283, 284, 287, 289, 289, 291, 293, 320, 323, 336, 339, 339, 340, 347, 353, 405, 412, 414, 431, 439, 458, 460, 477, 479, 484, 486, 493, 493, 497, 511, 543, 553, 555, 600, 691, 705, 715, 738, 756], "ζ = 1/2*": [-52, 56, 56, 64, 69, 81, 100, 104, 105, 106, 108, 115, 124, 129, 143, 148, 152, 153, 164, 174, 175, 176, 183, 187, 191, 207, 209, 212, 218, 219, 231, 243, 261, 265, 270, 271, 271, 272, 282, 286, 299, 306, 321, 324, 328, 331, 333, 336, 348, 349, 355, 361, 363, 377, 378, 457, 458, 479, 484, 484, 487, 490, 505, 506, 526, 531, 549, 549, 562, 563, 676, 707, 720, 728, 733], "ζ = 1": [-65, -54, 41, 43, 45, 48, 60, 73, 74, 81, 83, 83, 105, 111, 111, 112, 125, 132, 138, 139, 139, 155, 175, 176, 180, 204, 216, 222, 229, 230, 233, 241, 258, 264, 264, 279, 284, 286, 288, 289, 294, 296, 305, 307, 314, 322, 328, 347, 357, 370, 373, 376, 394, 436, 439, 441, 457, 458, 472, 473, 478, 484, 493, 495, 499, 543, 552, 553, 555, 621, 685, 704, 725, 736, 756]}, "(0, ζ, 0)": {"ζ = 0": [-65, -50, 0, 0, 0, 46, 58, 63, 74, 85, 88, 99, 108, 113, 114, 118, 125, 131, 140, 142, 146, 156, 178, 180, 183, 188, 209, 216, 218, 234, 241, 250, 263, 266, 266, 281, 282, 283, 284, 289, 289, 291, 294, 320, 323, 332, 336, 339, 347, 353, 361, 405, 412, 414, 437, 439, 451, 458, 472, 479, 483, 484, 493, 493, 497, 543, 552, 553, 555, 621, 667, 705, 717, 738, 756], "ζ = 1/2*": [-65, -52, 24, 25, 44, 48, 56, 62, 73, 80, 85, 103, 109, 110, 113, 113, 124, 131, 140, 140, 142, 156, 176, 177, 182, 202, 208, 212, 222, 239, 246, 246, 250, 263, 267, 280, 284, 286, 286, 288, 294, 294, 295, 316, 317, 322, 334, 347, 353, 355, 366, 393, 400, 430, 439, 439, 454, 457, 472, 476, 481, 483, 493, 494, 498, 543, 552, 553, 555, 621, 675, 706, 720, 738, 756], "ζ = 1": [-65, -54, 41, 43, 45, 48, 60, 73, 74, 81, 83, 83, 105, 111, 111, 112, 125, 132, 138, 139, 139, 155, 175, 176, 180, 204, 216, 222, 229, 230, 233, 241, 258, 264, 264, 279, 284, 286, 288, 289, 294, 296, 305, 307, 314, 322, 328, 347, 357, 370, 373, 376, 394, 436, 439, 441, 457, 458, 472, 473, 478, 484, 493, 495, 499, 543, 552, 553, 555, 621, 685, 704, 725, 736, 756]}, "(0, 0, ζ)": {"ζ = 0": [-50, 0, 0, 0, 38, 46, 58, 74, 85, 86, 87, 88, 99, 109, 114, 118, 131, 140, 142, 145, 146, 150, 178, 180, 181, 204, 209, 216, 218, 241, 250, 263, 265, 266, 281, 282, 283, 284, 287, 289, 289, 291, 294, 307, 320, 323, 336, 339, 347, 353, 361, 405, 412, 414, 437, 439, 457, 458, 472, 477, 479, 484, 493, 497, 511, 514, 543, 552, 553, 621, 679, 705, 715, 738, 756], "ζ = 1/4*": [-69, 37, 48, 50, 78, 81, 90, 96, 99, 106, 110, 114, 116, 121, 121, 124, 126, 144, 154, 162, 165, 184, 184, 195, 198, 208, 219, 225, 231, 240, 248, 253, 263, 277, 286, 292, 298, 298, 306, 322, 330, 331, 336, 337, 343, 357, 361, 368, 369, 370, 370, 402, 411, 416, 436, 448, 448, 459, 462, 462, 478, 478, 483, 497, 522, 536, 547, 548, 572, 619, 683, 716, 727, 751, 762], "ζ = 1/2": [-146, -87, 31, 44, 64, 80, 88, 106, 110, 112, 116, 122, 122, 123, 130, 133, 135, 138, 144, 150, 161, 176, 183, 199, 212, 216, 218, 221, 224, 227, 234, 280, 284, 291, 293, 295, 312, 323, 348, 357, 361, 361, 363, 374, 378, 380, 381, 387, 389, 390, 399, 417, 419, 420, 422, 431, 434, 436, 442, 447, 462, 488, 507, 530, 537, 542, 542, 548, 593, 617, 690, 736, 745, 775, 779]}}, "density_of_states": {"bin_width_cm-1": 40, "percent_of_modes": [0, 5, 11, 7, 6, 7, 8, 8, 8, 7, 5, 7, 5, 5, 2, 1, 0, 2, 3, 1], "percent_imaginary": 1.2}, "mean_frequency_cm-1": null, "zero_point_energy_meV_per_atom": null, "vibrational_entropy_J_per_K_mol_atoms": null, "isochoric_heat_capacity_J_per_K_mol_atoms": null}, "structure": {"cell": {"a": 5.611, "b": 27.81, "c": 3.951}, "sites": [["Ba", "2a", 0, 0, 0], ["Ba", "4i", 0, 0.3977, 0], ["La", "4i", 0, 0.2029, 0], ["Cr", "4j", 0, 0.2988, 0.5], ["Ti", "2c", 0.5, 0, 0.5], ["Ti", "4j", 0, 0.1025, 0.5], ["O", "2b", 0.5, 0, 0], ["O", "4f", 0.25, 0.25, 0.5], ["O", "4i", 0, 0.1042, 0], ["O", "4i", 0, 0.295, 0], ["O", "8q", 0.2366, 0.1533, 0.5], ["O", "8q", 0.2494, 0.4489, 0.5]], "relaxed_in": "r²SCAN+U (U = 1 eV on Cr and 1.4 eV on Ti)", "starting_structure": "a calculated one from the Materials Project"}, "ground_state": {"method": "r²SCAN+U", "program": "our DFT code", "energy_above_hull_meV_per_atom": 13, "magnetic_order": "antiferromagnetic"}, "notes_on_the_results": {"notes": ["There are imaginary modes at 6 of the 6 wavevectors that were calculated. The lowest calculated mode is 146i cm⁻¹ at q = (1, 0, 1/2) ≡ (0, 1, 1/2). It has 99% of its kinetic energy on O. O moves furthest. So the crystal would distort at 0 K, unless zero-point motion prevents it. Heat can make such a structure stable, which harmonic phonons can't show.", "The optical frequencies at Γ are without the shift of the longitudinal modes, which takes none above the highest.", "The sums over the modes don't count as values, since they need every mode to be real. With every imaginary mode, which is 1.2% of all, taken as a real one of the same size, the sums over the zone give a mean frequency of 317 cm⁻¹, a zero-point energy of 59.0 meV per atom, and at 298 K an entropy of 22.3 and a heat capacity of 20.0 J/(K·mol of atoms). The lowest gap in the spectrum runs from 621 to 667 cm⁻¹.", "The forces are those of its calculated antiferromagnetic order at 0 K."]}, "run_times": {"this_property": ["Our DFT code, r²SCAN+U single point, 118 runs (spin-polarised): from 36 s (50 atoms, 48 k-points) to 5.4 min (100 atoms, 24 k-points) on 16 vCPUs, summing to 5.0 h.", "Our DFT code, PBEsol+U single point (50 atoms, 15 k-points, spin-polarised): 26 s on 4 vCPUs (AMD EPYC).", "Our DFT code, PBEsol+U single point (50 atoms, 60 k-points, spin-polarised): 25 s on 16 vCPUs (AMD EPYC).", "Our DFT code, PBEsol+U relaxation (50 atoms, 15 k-points, spin-polarised, 7 steps): 27 s on 16 vCPUs (AMD EPYC).", "Our DFT code, PBEsol+U single point with band energies, 2 runs (50 atoms, 60 k-points, spin-polarised): 45 s (bands at 38 k-points) and 52 s (bands at 24 k-points) on 16 vCPUs (AMD EPYC).", "Our DFT code, PBEsol+U DFPT permittivity and Born charges with their ground state (50 atoms, 25 k-points, further k-points of its own for the field's response, spin-polarised): 4.4 min on 16 vCPUs (AMD EPYC).", "phonopy, phonon spectrum and thermal properties from given force constants (25 atoms): 9 s on 4 vCPUs (AMD EPYC).", "phonopy, phonon density of states from given force constants (25 atoms): 4 s on 4 vCPUs (AMD EPYC).", "phonopy, phonon dispersion from given force constants (25 atoms): 2 s on 4 vCPUs (AMD EPYC).", "Together these used 83 vCPU-hours."]}}